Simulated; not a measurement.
{"formula": "HfZr2Ni2Pd2As4", "space_group": "Pm", "property": "Bader charges", "method": {"name": "r²SCAN, with Bader's analysis of the density", "program": "our DFT code", "known_error": "In our tests on over 100 crystals, our DFT code's and VASP's mean charges of an element differed by 0.01 e in the median, and by about 0.3 e at most, in perchlorates, where our DFT code's match a calculation with all the electrons."}, "notes": ["Sites are numbered by element in the order of the structure's list, and are given only where an element's atoms differ by 0.05 e or more.", "A Bader charge is not an oxidation state: in a salt it's usually smaller, and in an alloy it also counts how the atoms share the space.", "Our own script averages the atoms' charges, and gives any maximum of the density on a bond between two like atoms of a non-metal or metalloid to those atoms.", "Electrons between the atoms, as in an electride, count as an atom's unless the density has a maximum there.", "The values leave out spin–orbit coupling."], "structure": {"cell": {"a": 6.49, "b": 3.852, "c": 7.509, "beta": 91.28}, "sites": [["Hf", "1a", 0, 0, 0], ["Zr", "1a", 0.4988, 0, 0.1372], ["Zr", "1b", 0.9397, 0.5, 0.6321], ["Ni", "1a", 0.6121, 0, 0.7651], ["Ni", "1b", 0.3223, 0.5, 0.8746], ["Pd", "1a", 0.1011, 0, 0.3844], ["Pd", "1b", 0.8194, 0.5, 0.2559], ["As", "1a", 0.2414, 0, 0.7038], ["As", "1a", 0.6831, 0, 0.4593], ["As", "1b", 0.2217, 0.5, 0.1853], ["As", "1b", 0.6995, 0.5, 0.9287]], "relaxed_in": "r²SCAN", "starting_structure": "a calculated one from the Open Quantum Materials Database"}, "values": {"mean_charges_e": {"Hf": 1.63, "Zr": 1.67, "Ni": -0.14, "Pd": -0.5, "As": -0.92}, "charges_of_unlike_sites_e": {"Ni1": -0.11, "Ni2": -0.18, "Pd1": -0.43, "Pd2": -0.56, "As1": -0.88, "As2": -0.69, "As3": -0.99, "As4": -1.14}, "mean_basin_volumes_Å3": {"Hf": 13.8, "Zr": 13.8, "Ni": 13.3, "Pd": 18.0, "As": 20.9}}, "ground_state": {"method": "r²SCAN", "program": "our DFT code", "energy_above_hull_meV_per_atom": 28, "magnetic_order": "none"}, "run_times": {"this_property": ["Our DFT code, r²SCAN single point with Bader charges (11 atoms, 480 k-points): 63 s on 16 vCPUs (Intel Xeon)."]}}